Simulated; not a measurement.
{"formula": "BiSbO4", "space_group": "C2/c", "property": "the phonon spectrum, its stability, and the vibrational entropy and zero-point energy", "method": {"name": "harmonic phonons, starting from the crystal as relaxed in r²SCAN", "program": "dft", "settings": {"functional": "r2SCAN"}, "run_in": "r²SCAN", "as_run": ["Harmonic phonons with r²SCAN, by frozen waves at 6 distinct wavevectors, interpolated by phonopy from a superlattice that is at least 9 Å across. The LO–TO splitting is from Born charges and ε∞ found by perturbation theory with r²SCAN."], "by_quantity": ["standard entropy: r²SCAN, harmonic, at 298 K", "heat capacity: r²SCAN, harmonic, at constant volume, at 298 K", "highest phonon at Γ without LO–TO splitting: r²SCAN, harmonic"], "in_general": "Force constants come from frozen waves, after relaxing the crystal again if the functional is another, and the LO–TO splitting from Born charges. Anharmonicity is left out, so a structure that heat keeps stable can have imaginary modes. Soft modes depend strongly on the cell, and therefore on the functional. Nine in ten simple crystals' entropies lie within 6% of measured ones (76 tests; CRC Handbook; Robie and Hemingway, 1995). The DFT code gives the forces and Born charges. Our own scripts find the force constants and frequencies at the calculated wavevectors. phonopy interpolates between them, and the scripts sum over its modes."}, "notes": ["Harmonic phonons with r²SCAN, by frozen waves at 6 distinct wavevectors, interpolated by phonopy from a superlattice that is at least 9 Å across. The LO–TO splitting is from Born charges and ε∞ found by perturbation theory with r²SCAN.", "Dispersion: every mode's frequency in cm⁻¹ along three lines from Γ, in the reciprocal axes of the conventional cell, up to the wave that doubles the primitive cell. A point with * is interpolated. At ζ = 0 the modes have the field of a long wave along that line. On a superlattice under 10 Å across, a low mode with * can be off by half or more, as one was in HfVGe."], "values": {"has_no_imaginary_phonon_by_r²SCAN": true, "lowest_optical_phonon_at_Γ_(negative_if_imaginary)_by_r²SCAN_in_cm⁻¹": 59, "highest_phonon_at_Γ_without_the_LO_shift_by_r²SCAN_in_cm⁻¹": 774, "lowest_phonon_among_the_waves_that_double_the_cell_(negative_if_imaginary)_by_r²SCAN_in_cm⁻¹": 33, "most_imaginary_phonon_(negative_or_0_if_there_is_none)_by_r²SCAN_in_cm⁻¹": 0, "top_of_the_phonon_spectrum_by_r²SCAN_in_cm⁻¹": 782, "mean_phonon_frequency_by_r²SCAN_in_cm⁻¹": 351, "ratio_of_the_lowest_phonon_gap's_upper_edge_to_its_lower_(1_if_there_is_no_gap)_by_r²SCAN": 1.06, "zero-point_energy_by_r²SCAN_in_meV_per_atom": 65.4, "vibrational_entropy_at_298_K_by_r²SCAN_in_J/(K·mol_of_atoms)": 21.0, "harmonic_heat_capacity_at_298_K_by_r²SCAN_in_J/(K·mol_of_atoms)": 19.1}, "structure": {"cell": {"a": 12.056, "b": 4.917, "c": 5.507, "beta": 104.96}, "sites": [["Bi", "4e", 0, 0.2379, 0.25], ["Sb", "4c", 0.25, 0.25, 0], ["O", "8f", 0.0963, 0.0921, 0.9614], ["O", "8f", 0.1879, 0.4599, 0.6828]], "relaxed_in": "r²SCAN", "starting_structure": "a measured one from the Crystallography Open Database"}, "notes_on_the_results": {"notes": ["Stability: no mode is imaginary at the wavevectors that were calculated, and the interpolation finds none between them, though it can miss a weak instability to a uniform strain.", "At Γ the optical modes are at 59, 78, 122, 136, 141, 155, 158, 203, 211, 226, 249, 257, 263, 273, 283, 323, 332, 373, 392, 396, 414, 419, 450, 467, 513, 574, 602, 622, 633, 666, 702, 725 and 774 cm⁻¹. That is without the field of a longitudinal wave, which raises no mode above the highest. The whole spectrum's top is 782 cm⁻¹.", "On the zone's boundary, where a wave doubles the cell, the lowest mode at each point is 33 cm⁻¹ at q = (1, 0, 0), 52 cm⁻¹ at q = (1/2, 1/2, 1/2), 57 cm⁻¹ at q = (0, 0, 1/2), 65 cm⁻¹ at q = (1/2, 1/2, 0) and 76 cm⁻¹ at q = (1, 0, 1/2). The softest has 78% of its kinetic energy on Bi and 14% on Sb. Bi moves furthest. Here q is in the reciprocal axes of the conventional cell.", "Branches, with each element's share of their kinetic energy: 28 from 0 to 530 cm⁻¹ (58% O, 21% Bi, 21% Sb); 8 from 563 to 782 cm⁻¹ (97% O). The gap between them is 33 cm⁻¹ wide, and the frequency of its upper edge is 1.06 times that of its lower edge.", "The mean frequency is 351 cm⁻¹. By element it is 109 for Bi, 239 for Sb and 440 for O. At 298 K the root-mean-square displacement along one axis, averaged over all directions, is 0.078 Å for Bi, 0.055 Å for Sb and 0.083 Å for O. On a superlattice under 10 Å across they may be off by 5% or more, since it has few of the long waves on which they rest.", "The zero-point energy is 65.4 meV per atom, and the vibrational free energy, with it, is 35 meV per atom at 298 K, −56 at 600 K and −232 at 1000 K. At 298 K the entropy is 21.0 and the heat capacity at constant volume 19.1 J/(K·mol of atoms), which is 77% of 3R. These leave out anharmonicity and thermal expansion.", "Along (ζ, 0, 0), ζ = 0: 0 (×3), 59, 78, 122, 136, 141, 158, 197, 211, 224, 226, 249, 257, 266, 273, 285, 323, 332, 375, 392, 396, 414, 450, 468, 513, 515, 574, 602, 633, 651, 702, 725, 739, 774; ζ = 1/2*: 27, 28, 65, 74, 77, 116, 130, 132, 152, 195, 204, 207, 244, 244, 262, 274, 276, 289, 309, 321, 358, 395, 411, 421, 446, 467, 507, 515, 573, 597, 639, 652, 709, 711, 751, 771; ζ = 1: 33, 36, 78, 85, 101, 118, 121, 124, 145, 182, 196, 203, 240, 252, 277, 280, 283, 285, 294, 308, 346, 394, 427, 432, 434, 466, 500, 516, 572, 596, 643, 652, 702, 715, 758, 769.", "Along (0, ζ, 0), ζ = 0: 0 (×3), 59, 78, 127, 136, 141, 155, 158, 203, 211, 226, 249, 263, 273, 283, 320, 323, 368, 373, 392, 409, 414, 419, 450, 468, 516, 574, 602, 622, 666, 694, 725, 750, 774; ζ = 1/2*: 65, 71, 75, 87, 124, 131, 136, 148, 152, 171, 202, 214, 226, 238, 259, 265, 271, 296, 316, 339, 364, 401, 402, 427, 436, 447, 470, 503, 580, 609, 615, 654, 672, 707, 762, 782; ζ = 1: 33, 36, 78, 85, 101, 118, 121, 124, 145, 182, 196, 203, 240, 252, 277, 280, 283, 285, 294, 308, 346, 394, 427, 432, 434, 466, 500, 516, 572, 596, 643, 652, 702, 715, 758, 769.", "Along (0, 0, ζ), ζ = 0: 0 (×3), 59, 93, 122, 136, 141, 157, 158, 211, 225, 226, 249, 257, 264, 273, 297, 323, 332, 392, 396, 408, 414, 450, 468, 505, 513, 574, 602, 633, 651, 702, 725, 726, 774; ζ = 1/4*: 37, 48, 63, 64, 119, 135, 138, 139, 159, 175, 198, 212, 231, 237, 254, 274, 291, 294, 316, 333, 392, 393, 411, 417, 450, 454, 505, 518, 588, 606, 637, 654, 692, 693, 752, 774; ζ = 1/2: 57 (×2), 79 (×2), 133 (×2), 157 (×2), 170 (×2), 194 (×2), 232 (×2), 274 (×2), 287 (×2), 326 (×2), 390 (×2), 417 (×2), 447 (×2), 513 (×2), 605 (×2), 656 (×2), 672 (×2), 768 (×2)."]}, "run_times": {"this_calculation": ["r²SCAN single point, 23 runs (12 atoms, 120 k-points): 12 to 47 s each on 4 vCPUs, summing to 11 min.", "r²SCAN single point, 68 runs (24 atoms, 60 k-points): 8 to 28 s each on 16 vCPUs, summing to 14 min.", "r²SCAN DFPT permittivity and Born charges with their ground state (12 atoms, 60 k-points, 60-point k-mesh for the density and further k-points of its own for the field's response): 13 s on 16 vCPUs (AMD EPYC).", "phonopy, phonon spectrum and thermal properties from given force constants (12 atoms): 6 s on 4 vCPUs (AMD EPYC).", "phonopy, phonon dispersion from given force constants (12 atoms): 2 s on 4 vCPUs (AMD EPYC).", "Together these used 4.6 vCPU-hours."]}}